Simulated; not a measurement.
{"material": "amorphous Al₀.₈Hf₀.₂O₁.₆ on monolayer WSe₂", "family": "amorphous insulators on monolayer channels", "design": {"channel": "WSe2", "host": "Al", "guest": "Hf", "share": 0.2, "nitrogen": 0}, "what": "one cell of amorphous Al₀.₈Hf₀.₂O₁.₆", "formula": "Al36Hf9O72", "method": "Quenched from the melt with the learned potential PET-MAD, which also gave the vibrations, and relaxed with its cell in r²SCAN (our DFT code). The gap with vibrations is from one snapshot, so its difference from the gap at rest is noisy. A gap is at Γ. It passes over one filled level for every 20 anions, and up to as many empty ones that are spread over fewer than ten atoms. Our DFT code is version 0.2.0, and VASP is version 6.6.1, in our patched build r10. PET-MAD gives forces in two ways, as the gradient of its energy and by a quicker direct prediction, which needn't agree with it. This cell was quenched with the gradient, and the glasses in the method's own check against measurements with the direct forces. The optical permittivity is from r²SCAN in VASP.", "check_against_measurements": {"summary": "This method failed its check, against 20 barriers for holes by photoemission on MoS₂ and WS₂ of one or more layers. A change of insulator was 1.31 eV off (root mean square), where 0.5 was allowed and predicting no change gives 1.28. The values were 1.0 eV off, and the worst, one each of TiO₂ and ZnO, 2.5 eV. Three changes of channel on silica were 0.95 eV off, against 0.57. Six conduction edges by internal photoemission were from 0.4 eV too low to 1.4 eV too high. These figures are from before hydrogen was tethered to the anions in the melt. The channel's gap, which the barrier for electrons subtracts, is unchecked, as are the density, the permittivity and the bonds.", "properties": {}}, "caveats": ["By our own rule, a cell is partly crystallised if its cations' strongest Bragg peak is over half a perfect crystal's. Glassy ones have 0.15 to 0.4 of it, and some lie between.", "The hybrid's gaps of these glasses can miss those of real films by about 2 eV either way. Silica's is 9.9 eV against a measured 8.9 (Afanas'ev and Stesmans, 2000)."], "quench_ps": 13.8, "partly_crystallised": false, "density_g_cm3": 4.587, "optical_permittivity_zz": 3.053, "gap_ev": {"r2scan": 4.734, "hse06": 5.803, "dielectric_dependent_pbe0": 7.321, "dielectric_dependent_pbe0_with_vibrations": 7.048}, "cations": {"Al": {"anions_around": 4.583, "median_bond_angstrom": 1.822}, "Hf": {"anions_around": 6.556, "median_bond_angstrom": 2.094}}, "largest_force_left_ev_angstrom": 0.025, "structure_from_learned_potential": {"lattice_angstrom": [[11.145, 0.0, 0.0], [0.0, 11.145, 0.0], [0.0, 0.0, 11.145]], "sites_fractional": [["O", 0.4598, 0.8752, 0.2127], ["O", 0.2553, 0.3127, 0.5734], ["O", 0.7921, 0.3144, 0.5493], ["O", 0.6967, 0.264, 0.1114], ["Al", 0.2619, 0.1557, 0.6423], ["O", 0.6795, 0.6316, 0.8983], ["O", 0.8128, 0.151, 0.3238], ["Al", 0.2662, 0.6805, 0.4577], ["Al", 0.5126, 0.2208, 0.7746], ["Al", 0.5275, 0.5699, 0.4131], ["O", 0.8823, 0.7294, 0.0008], ["Al", 0.1557, 0.9672, 0.4323], ["Al", 0.3, 0.3409, 0.1495], ["O", 0.1913, 0.2117, 0.7768], ["Al", 0.7572, 0.7655, 0.3422], ["O", 0.4616, 0.3181, 0.16], ["Al", 0.9555, 0.1167, 0.3868], ["Al", 0.8072, 0.717, 0.8577], ["Al", 0.0749, 0.1744, 0.1306], ["Al", 0.5828, 0.6154, 0.7731], ["O", 0.2318, 0.4653, 0.217], ["O", 0.6609, 0.2383, 0.7015], ["O", 0.594, 0.1576, 0.8993], ["O", 0.6204, 0.7526, 0.6982], ["Al", 0.5228, 0.863, 0.7492], ["Al", 0.117, 0.3621, 0.7832], ["O", 0.583, 0.2585, 0.4158], ["O", 0.2366, 0.7969, 0.7558], ["O", 0.5157, 0.4771, 0.2862], ["O", 0.5541, 0.4373, 0.9615], ["O", 0.2595, 0.815, 0.0907], ["Al", 0.5076, 0.4846, 0.1187], ["O", 0.956, 0.3488, 0.7139], ["Hf", 0.9489, 0.9062, 0.0094], ["Hf", 0.4056, 0.9189, 0.0286], ["O", 0.0435, 0.9192, 0.8687], ["Al", 0.1068, 0.5282, 0.2892], ["Al", 0.4773, 0.7293, 0.2548], ["O", 0.3999, 0.2547, 0.904], ["O", 0.4461, 0.8403, 0.878], ["O", 0.1714, 0.6589, 0.3395], ["O", 0.1873, 0.6348, 0.94], ["O", 0.0009, 0.9735, 0.4226], ["O", 0.2754, 0.4292, 0.7807], ["O", 0.0748, 0.0208, 0.0927], ["Al", 0.8172, 0.2686, 0.2079], ["Hf", 0.1644, 0.2712, 0.4199], ["O", 0.5878, 0.9735, 0.0245], ["O", 0.2786, 0.0231, 0.9283], ["O", 0.8367, 0.4406, 0.9388], ["O", 0.3152, 0.2821, 0.3184], ["O", 0.6184, 0.6892, 0.3137], ["Hf", 0.5466, 0.18, 0.0739], ["Al", 0.1888, 0.9373, 0.8279], ["Hf", 0.2416, 0.6162, 0.7772], ["O", 0.848, 0.1974, 0.858], ["Hf", 0.2473, 0.6131, 0.0974], ["O", 0.4396, 0.8948, 0.6168], ["O", 0.088, 0.5268, 0.7384], ["O", 0.8083, 0.0145, 0.0351], ["O", 0.6593, 0.5251, 0.6657], ["Al", 0.9202, 0.3112, 0.9504], ["Al", 0.9089, 0.3806, 0.4562], ["O", 0.8009, 0.8751, 0.8227], ["Al", 0.8353, 0.2342, 0.6896], ["O", 0.4458, 0.0503, 0.412], ["O", 0.2071, 0.1055, 0.4944], ["O", 0.8359, 0.0669, 0.6729], ["O", 0.682, 0.5312, 0.448], ["O", 0.4778, 0.369, 0.7129], ["O", 0.429, 0.1389, 0.6573], ["O", 0.7766, 0.7673, 0.5041], ["O", 0.3955, 0.0775, 0.1314], ["O", 0.4312, 0.5848, 0.8061], ["Al", 0.9425, 0.5096, 0.6939], ["Al", 0.7338, 0.5274, 0.2824], ["Al", 0.9398, 0.681, 0.1447], ["Al", 0.3924, 0.0066, 0.2758], ["O", 0.0588, 0.4236, 0.3926], ["O", 0.0717, 0.3323, 0.9279], ["Al", 0.4999, 0.033, 0.5562], ["Al", 0.4117, 0.4252, 0.8797], ["O", 0.6182, 0.9871, 0.7297], ["Al", 0.6911, 0.9714, 0.1452], ["O", 0.4586, 0.4422, 0.4958], ["Al", 0.1521, 0.9011, 0.1701], ["O", 0.2852, 0.5862, 0.5872], ["O", 0.2333, 0.9607, 0.2917], ["O", 0.0723, 0.1742, 0.2868], ["Al", 0.4637, 0.3361, 0.3413], ["Hf", 0.6225, 0.3669, 0.5779], ["O", 0.6568, 0.0176, 0.5019], ["Al", 0.6573, 0.1205, 0.3745], ["O", 0.0178, 0.8187, 0.1601], ["O", 0.4135, 0.6825, 0.3972], ["Hf", 0.7379, 0.0563, 0.8661], ["O", 0.0543, 0.5778, 0.1486], ["O", 0.2224, 0.0055, 0.6896], ["O", 0.8566, 0.6433, 0.7248], ["O", 0.8977, 0.522, 0.5411], ["Al", 0.2558, 0.1862, 0.9227], ["O", 0.8271, 0.3956, 0.3065], ["O", 0.7632, 0.8832, 0.2458], ["O", 0.9881, 0.2353, 0.4863], ["Al", 0.3499, 0.432, 0.6232], ["O", 0.8445, 0.6487, 0.2701], ["Al", 0.2867, 0.8774, 0.6314], ["Al", 0.7687, 0.6147, 0.575], ["O", 0.937, 0.2493, 0.1032], ["O", 0.6109, 0.0811, 0.2285], ["O", 0.3404, 0.4581, 0.0288], ["Hf", 0.7555, 0.9176, 0.6284], ["O", 0.2143, 0.2286, 0.0758], ["O", 0.4331, 0.6367, 0.135], ["O", 0.6739, 0.5206, 0.1345], ["O", 0.2214, 0.8326, 0.4994], ["Al", 0.7014, 0.4943, 0.9809]]}, "structure_after_r2scan": {"lattice_angstrom": [[11.586, -0.195, -0.02], [-0.195, 11.082, 0.318], [-0.02, 0.318, 10.529]], "sites_fractional": [["O", 0.4176, 0.8854, 0.2598], ["O", 0.2468, 0.3135, 0.5914], ["O", 0.7978, 0.3146, 0.5695], ["O", 0.7108, 0.3094, 0.0909], ["Al", 0.2592, 0.1517, 0.6527], ["O", 0.6837, 0.6187, 0.8999], ["O", 0.8114, 0.1613, 0.3252], ["Al", 0.2829, 0.6828, 0.4424], ["Al", 0.4976, 0.2053, 0.7813], ["Al", 0.5401, 0.571, 0.4035], ["O", 0.8687, 0.7543, 0.0071], ["Al", 0.1497, 0.9746, 0.4133], ["Al", 0.309, 0.3441, 0.1642], ["O", 0.2125, 0.1956, 0.8096], ["Al", 0.7655, 0.7756, 0.3386], ["O", 0.4535, 0.2787, 0.1911], ["Al", 0.9527, 0.1232, 0.3815], ["Al", 0.7992, 0.7257, 0.8621], ["Al", 0.072, 0.2135, 0.1037], ["Al", 0.5853, 0.6109, 0.7717], ["O", 0.199, 0.4476, 0.1904], ["O", 0.6396, 0.2179, 0.7138], ["O", 0.5738, 0.1115, 0.9122], ["O", 0.6031, 0.7512, 0.6837], ["Al", 0.5062, 0.855, 0.7329], ["Al", 0.1375, 0.3438, 0.8012], ["O", 0.5986, 0.2631, 0.4179], ["O", 0.2147, 0.787, 0.7568], ["O", 0.5132, 0.4773, 0.2739], ["O", 0.5642, 0.4195, 0.9696], ["O", 0.258, 0.8061, 0.1062], ["Al", 0.5248, 0.5219, 0.11], ["O", 0.9878, 0.3306, 0.729], ["Hf", 0.9326, 0.9379, 0.0125], ["Hf", 0.4088, 0.8924, 0.045], ["O", 0.0218, 0.9191, 0.8631], ["Al", 0.0968, 0.5216, 0.2782], ["Al", 0.5047, 0.7656, 0.2511], ["O", 0.4126, 0.2492, 0.9231], ["O", 0.4358, 0.8496, 0.8723], ["O", 0.1991, 0.6379, 0.3139], ["O", 0.2109, 0.6228, 0.9605], ["O", 0.0017, 0.9806, 0.4127], ["O", 0.281, 0.4239, 0.7975], ["O", 0.0561, 0.053, 0.0782], ["Al", 0.8228, 0.2812, 0.2015], ["Hf", 0.1622, 0.2809, 0.4214], ["O", 0.576, 0.8631, 0.1079], ["O", 0.2433, 0.9887, 0.963], ["O", 0.8456, 0.4353, 0.89], ["O", 0.3138, 0.3209, 0.3433], ["O", 0.6275, 0.7056, 0.3217], ["Hf", 0.5554, 0.2177, 0.0646], ["Al", 0.1667, 0.9214, 0.8337], ["Hf", 0.2372, 0.6068, 0.7838], ["O", 0.8564, 0.1797, 0.8321], ["Hf", 0.275, 0.6181, 0.1249], ["O", 0.4173, 0.8918, 0.6002], ["O", 0.0869, 0.5213, 0.7676], ["O", 0.7717, 0.0118, 0.0076], ["O", 0.6646, 0.522, 0.6704], ["Al", 0.9229, 0.2985, 0.9188], ["Al", 0.9132, 0.3876, 0.4694], ["O", 0.7713, 0.8778, 0.8003], ["Al", 0.8914, 0.2119, 0.6581], ["O", 0.4329, 0.0922, 0.4016], ["O", 0.199, 0.1106, 0.4906], ["O", 0.8215, 0.0612, 0.6366], ["O", 0.6911, 0.5236, 0.4409], ["O", 0.4762, 0.3634, 0.7229], ["O", 0.4159, 0.132, 0.6605], ["O", 0.7839, 0.7624, 0.5075], ["O", 0.4051, 0.0696, 0.0959], ["O", 0.4399, 0.5791, 0.8108], ["Al", 0.9376, 0.5021, 0.739], ["Al", 0.7568, 0.5316, 0.2824], ["Al", 0.9443, 0.7003, 0.1449], ["Al", 0.3749, 0.0319, 0.2674], ["O", 0.0587, 0.4305, 0.412], ["O", 0.0729, 0.3114, 0.9521], ["Al", 0.49, 0.0359, 0.548], ["Al", 0.4209, 0.4222, 0.8846], ["O", 0.5952, 0.9851, 0.698], ["Al", 0.6858, 0.9655, 0.1418], ["O", 0.4715, 0.4371, 0.4991], ["Al", 0.1589, 0.9299, 0.1269], ["O", 0.2905, 0.5824, 0.5853], ["O", 0.22, 0.9976, 0.2639], ["O", 0.0583, 0.2084, 0.2797], ["Al", 0.4693, 0.3324, 0.3525], ["Hf", 0.6319, 0.3602, 0.5878], ["O", 0.6343, 0.0036, 0.4713], ["Al", 0.6599, 0.1282, 0.3619], ["O", 0.0282, 0.8368, 0.1458], ["O", 0.4272, 0.6765, 0.3906], ["Hf", 0.7199, 0.0646, 0.8238], ["O", 0.0181, 0.5726, 0.1512], ["O", 0.215, 0.9987, 0.694], ["O", 0.8607, 0.6485, 0.7373], ["O", 0.9023, 0.516, 0.5671], ["Al", 0.2848, 0.1515, 0.9627], ["O", 0.8436, 0.402, 0.3071], ["O", 0.7845, 0.9076, 0.2492], ["O", 0.979, 0.2262, 0.5075], ["Al", 0.3556, 0.4307, 0.6245], ["O", 0.8495, 0.6645, 0.2771], ["Al", 0.2701, 0.8744, 0.6254], ["Al", 0.7829, 0.6091, 0.5855], ["O", 0.9188, 0.246, 0.0866], ["O", 0.6232, 0.0966, 0.2018], ["O", 0.3763, 0.4646, 0.0544], ["Hf", 0.7352, 0.9075, 0.6062], ["O", 0.2305, 0.2248, 0.0942], ["O", 0.4508, 0.6685, 0.1257], ["O", 0.6881, 0.5351, 0.1323], ["O", 0.2167, 0.832, 0.4792], ["Al", 0.7174, 0.4666, 0.9833]]}, "run_times": ["r²SCAN and HSE06 on the channel in our DFT code, 2 runs (3 to 12 atoms): 24 to 45 s each on 16 vCPUs (AMD EPYC, Intel Xeon).", "melt and quench of the film with PET-MAD, 16 runs (155 atoms): 2,540 to 5,944 s each on 4 vCPUs (AMD EPYC).", "relaxation of the sheet on the film with PET-MAD and D3, 16 runs (191 atoms): 163 to 2,633 s each on 4 vCPUs (AMD EPYC, Intel Xeon).", "r²SCAN+rVV10 relaxation of the stack in our DFT code, 16 runs (191 atoms): 76 to 162 s each on 16 vCPUs (AMD EPYC, Intel Xeon).", "melt, quench and vibrations of the glass with PET-MAD, on its energy's gradient, 6 runs (117 atoms): 4,605 to 6,360 s each on 4 vCPUs (AMD EPYC).", "r²SCAN relaxation of the glass in our DFT code, 6 runs (117 atoms): 74 to 332 s each on 16 vCPUs (AMD EPYC).", "levels of the glass in our DFT code, once with HSE06 and twice with dielectric-dependent PBE0, 6 runs (117 atoms): 200 to 386 s each on 16 vCPUs (AMD EPYC)."]}